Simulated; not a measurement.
{"formula": "KNa2Ag2Br5", "space_group": "C2/m", "property": "Bader charges", "method": {"name": "r²SCAN+rVV10, with Bader's analysis of the density", "program": "our DFT code", "known_error": "In our tests on over 100 crystals, our DFT code's and VASP's mean charges of an element differed by 0.01 e in the median, and by about 0.3 e at most, in perchlorates, where our DFT code's match a calculation with all the electrons."}, "notes": ["Sites are numbered by element in the order of the structure's list, and are given only where an element's atoms differ by 0.05 e or more.", "A Bader charge is not an oxidation state: in a salt it's usually smaller, and in an alloy it also counts how the atoms share the space.", "Our own script averages the atoms' charges, and gives any maximum of the density on a bond between two like atoms of a non-metal or metalloid to those atoms.", "The remaining notes are on the crystal's structure and ground state.", "r²SCAN+rVV10 puts Cu's and Ag's filled d levels too high, so such a compound's gap is typically 1 to 2 eV too narrow, and can close."], "structure": {"cell": {"a": 13.799, "b": 4.195, "c": 10.4, "beta": 119.04}, "sites": [["K", "2a", 0, 0, 0], ["Na", "4i", 0.4052, 0, 0.6006], ["Ag", "4i", 0.203, 0, 0.7921], ["Br", "2c", 0, 0, 0.5], ["Br", "4i", 0.2078, 0, 0.3124], ["Br", "4i", 0.3857, 0, 0.1119]], "relaxed_in": "r²SCAN+rVV10", "starting_structure": "a calculated one, made by putting other elements into a structure from the Materials Project or the Crystallography Open Database and relaxing it with the learned potential PET-OMat"}, "values": {"mean_charges_e": {"K": 0.82, "Na": 0.87, "Ag": 0.53, "Br": -0.72}, "charges_of_unlike_sites_e": {"Br1": -0.77, "Br2": -0.74, "Br3": -0.68}, "mean_basin_volumes_Å3": {"K": 19.9, "Na": 9.6, "Ag": 21.0, "Br": 36.5}}, "ground_state": {"method": "r²SCAN+rVV10", "program": "our DFT code", "energy_above_hull_meV_per_atom": 26, "magnetic_order": "none"}, "run_times": {"this_property": ["Our DFT code, r²SCAN+rVV10 single point with Bader charges (10 atoms, 144 k-points): 43 s on 4 vCPUs (Intel Xeon)."]}}